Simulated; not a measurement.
{"formula": "Zr2MnAl3", "space_group": "R-3m", "property": "Bader charges", "method": {"name": "r²SCAN, with Bader's analysis of the density", "program": "our DFT code", "known_error": "In our tests on over 100 crystals, our DFT code's and VASP's mean charges of an element differed by 0.01 e in the median, and by about 0.3 e at most, in perchlorates, where our DFT code's match a calculation with all the electrons."}, "notes": ["A Bader charge is not an oxidation state: in a salt it's usually smaller, and in an alloy it also counts how the atoms share the space.", "Our own script averages the atoms' charges, and gives any maximum of the density on a bond between two like atoms of a non-metal or metalloid to those atoms.", "Electrons between the atoms, as in an electride, count as an atom's unless the density has a maximum there.", "The remaining notes are on the crystal's structure and ground state.", "r²SCAN can give a metal moments that are too large, or that the real one lacks, and can choose the wrong order."], "caution": "The crystal's structure or ground state is in some doubt; see the notes after the results.", "values": {"mean_charges_e": {"Zr": 1.06, "Mn": -0.96, "Al": -0.38}, "mean_basin_volumes_Å3": {"Zr": 17.1, "Mn": 19.0, "Al": 17.2}}, "structure": {"cell": {"a": 5.316, "c": 12.876}, "sites": [["Zr", "6c", 0, 0, 0.3732], ["Mn", "3a", 0, 0, 0], ["Al", "9d", 0.5, 0, 0.5]], "relaxed_in": "r²SCAN", "starting_structure": "a calculated one from the Alexandria database"}, "ground_state": {"method": "r²SCAN", "program": "our DFT code", "energy_above_hull_meV_per_atom": 9, "magnetic_order": "antiferromagnetic", "kind_of_order_is_decided_in_this_method": false}, "notes_on_the_results": {"notes": ["The remaining notes are on the crystal's structure and ground state.", "The crystal lies 9 meV per atom above another structure of this formula, one from OQMD in space group P6_3/mmc.", "The magnetic order is undecided, since the lowest states are too close to rank with confidence.", "In its magnetic order, a distortion strains the crystal by up to 0.2% and shifts atoms by up to 0.02 Å, which is averaged out in the structure that is given."]}, "run_times": {"this_property": ["Our DFT code, r²SCAN single point with Bader charges (24 atoms, 256 k-points, spin-polarised): 1.9 min on 16 vCPUs (AMD EPYC)."]}}